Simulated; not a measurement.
{"formula": "MgBe2Te3", "space_group": "Cc", "property": "infrared spectrum", "method": {"name": "r²SCAN+rVV10, from the harmonic vibrations at Γ and the Born charges, with the response to a field in r²SCAN", "program": "dft", "known_error": "In our tests of r²SCAN on 200 measured infrared and Raman lines of 41 crystals, half of the frequencies were within 1.6% and nine in ten within 7%, soft ones worst, but no intensity was compared with a measurement."}, "notes": ["By symmetry, the optical modes are 16A′ + 17A″, seen in both Raman and infrared spectra.", "Only a few kinds of bond are examined in naming a mode's motion, so it may also stretch others.", "The lines are at their harmonic, transverse frequencies. Stability away from Γ wasn't calculated. Intensities are areas, averaged over directions and for a mole of the formula as it's written. A relative one has the largest as 100. Brackets give the direction of the field that is absorbed. Only the main shares of the kinetic energy are given.", "The values leave out spin–orbit coupling.", "The remaining notes are on the crystal's structure and ground state.", "The gap in r²SCAN+rVV10 is typically 20 to 30% too narrow, by our tests.", "With spin–orbit coupling a gap in r²SCAN+rVV10 is usually too narrow, so it needn't be nearer the real one than the gap without."], "structure": {"cell": {"a": 7.219, "b": 12.614, "c": 7.152, "beta": 108.58}, "sites": [["Mg", "4a", 0, 0.0862, 0], ["Be", "4a", 0.0011, 0.4165, 0.9937], ["Be", "4a", 0.497, 0.2427, 0.9929], ["Te", "4a", 0.3554, 0.3986, 0.0976], ["Te", "4a", 0.3602, 0.233, 0.6262], ["Te", "4a", 0.4034, 0.08, 0.1295]], "relaxed_in": "r²SCAN+rVV10", "starting_structure": "a calculated one from the Alexandria database"}, "values": {"infrared_active_lines": 33, "strongest_line_cm-1": 416, "its_intensity_km_per_mol": 557, "total_intensity_km_per_mol": 2282, "highest_polar_longitudinal_frequency_cm-1": 470, "lines": [{"frequency_cm-1": 57, "symmetry": "A″ (∥ b)", "relative_intensity": 0, "raman_active": true, "kinetic_energy": "Te 89%"}, {"frequency_cm-1": 58, "symmetry": "A′ (⊥ b)", "relative_intensity": 0, "raman_active": true, "kinetic_energy": "Te 89%"}, {"frequency_cm-1": 69, "symmetry": "A″ (∥ b)", "relative_intensity": 0, "raman_active": true, "kinetic_energy": "Te 89%"}, {"frequency_cm-1": 77, "symmetry": "A′ (⊥ b)", "relative_intensity": 0, "raman_active": true, "kinetic_energy": "Te 90%"}, {"frequency_cm-1": 88, "symmetry": "A″ (∥ b)", "relative_intensity": 0, "raman_active": true, "kinetic_energy": "Te 92%"}, {"frequency_cm-1": 90, "symmetry": "A′ (⊥ b)", "relative_intensity": 0, "raman_active": true, "kinetic_energy": "Te 91%"}, {"frequency_cm-1": 105, "symmetry": "A″ (∥ b)", "relative_intensity": 0, "raman_active": true, "kinetic_energy": "Te 91%"}, {"frequency_cm-1": 106, "symmetry": "A′ (⊥ b)", "relative_intensity": 0, "raman_active": true, "kinetic_energy": "Te 92%"}, {"frequency_cm-1": 113, "symmetry": "A′ (⊥ b)", "relative_intensity": 0, "raman_active": true, "kinetic_energy": "Te 93%"}, {"frequency_cm-1": 118, "symmetry": "A″ (∥ b)", "relative_intensity": 0, "raman_active": true, "kinetic_energy": "Te 93%"}, {"frequency_cm-1": 125, "symmetry": "A″ (∥ b)", "relative_intensity": 0, "raman_active": true, "kinetic_energy": "Te 99%"}, {"frequency_cm-1": 130, "symmetry": "A′ (⊥ b)", "relative_intensity": 0, "raman_active": true, "kinetic_energy": "Te 98%"}, {"frequency_cm-1": 137, "symmetry": "A″ (∥ b)", "relative_intensity": 0, "raman_active": true, "kinetic_energy": "Te 99%"}, {"frequency_cm-1": 140, "symmetry": "A′ (⊥ b)", "relative_intensity": 0, "raman_active": true, "kinetic_energy": "Te 99%"}, {"frequency_cm-1": 144, "symmetry": "A″ (∥ b)", "relative_intensity": 0, "raman_active": true, "kinetic_energy": "Te 99%"}, {"frequency_cm-1": 253, "symmetry": "A′ (⊥ b)", "relative_intensity": 21, "raman_active": true, "kinetic_energy": "Mg 82%, Te 18%"}, {"frequency_cm-1": 262, "symmetry": "A″ (∥ b)", "relative_intensity": 8, "raman_active": true, "kinetic_energy": "Mg 85%"}, {"frequency_cm-1": 267, "symmetry": "A′ (⊥ b)", "relative_intensity": 7, "raman_active": true, "kinetic_energy": "Mg 86%"}, {"frequency_cm-1": 268, "symmetry": "A″ (∥ b)", "relative_intensity": 11, "raman_active": true, "kinetic_energy": "Mg 85%"}, {"frequency_cm-1": 273, "symmetry": "A′ (⊥ b)", "relative_intensity": 21, "raman_active": true, "kinetic_energy": "Mg 87%"}, {"frequency_cm-1": 275, "symmetry": "A″ (∥ b)", "relative_intensity": 11, "raman_active": true, "kinetic_energy": "Mg 87%"}, {"frequency_cm-1": 371, "symmetry": "A′ (⊥ b)", "relative_intensity": 45, "raman_active": true, "kinetic_energy": "Be 95%", "motion": "stretches Be–Te"}, {"frequency_cm-1": 382, "symmetry": "A″ (∥ b)", "relative_intensity": 4, "raman_active": true, "kinetic_energy": "Be 95%", "motion": "stretches Be–Te"}, {"frequency_cm-1": 396, "symmetry": "A′ (⊥ b)", "relative_intensity": 8, "raman_active": true, "kinetic_energy": "Be 96%", "motion": "stretches Be–Te"}, {"frequency_cm-1": 398, "symmetry": "A″ (∥ b)", "relative_intensity": 5, "raman_active": true, "kinetic_energy": "Be 96%", "motion": "stretches Be–Te"}, {"frequency_cm-1": 416, "symmetry": "A′ (⊥ b)", "relative_intensity": 100, "raman_active": true, "kinetic_energy": "Be 94%", "motion": "stretches Be–Te"}, {"frequency_cm-1": 426, "symmetry": "A″ (∥ b)", "relative_intensity": 20, "raman_active": true, "kinetic_energy": "Be 97%", "motion": "stretches Be–Te"}, {"frequency_cm-1": 428, "symmetry": "A′ (⊥ b)", "relative_intensity": 52, "raman_active": true, "kinetic_energy": "Be 95%", "motion": "stretches Be–Te"}, {"frequency_cm-1": 431, "symmetry": "A″ (∥ b)", "relative_intensity": 57, "raman_active": true, "kinetic_energy": "Be 96%", "motion": "stretches Be–Te"}, {"frequency_cm-1": 441, "symmetry": "A″ (∥ b)", "relative_intensity": 16, "raman_active": true, "kinetic_energy": "Be 97%", "motion": "stretches Be–Te"}, {"frequency_cm-1": 445, "symmetry": "A′ (⊥ b)", "relative_intensity": 4, "raman_active": true, "kinetic_energy": "Be 98%", "motion": "stretches Be–Te"}, {"frequency_cm-1": 455, "symmetry": "A′ (⊥ b)", "relative_intensity": 14, "raman_active": true, "kinetic_energy": "Be 98%", "motion": "stretches Be–Te"}, {"frequency_cm-1": 461, "symmetry": "A″ (∥ b)", "relative_intensity": 3, "raman_active": true, "kinetic_energy": "Be 99%", "motion": "stretches Be–Te"}]}, "ground_state": {"method": "r²SCAN+rVV10", "program": "dft", "energy_above_hull_meV_per_atom": 45, "magnetic_order": "none"}, "notes_on_the_results": {"notes": ["The Born charges, as means over directions and each element's atoms, are 1.90 for Mg, 1.59 for Be and −1.69 for Te."]}, "run_times": {"this_property": ["r²SCAN+rVV10 finite-difference Γ-point phonons with their ground state (12 atoms, 60 k-points): 3.5 min on 16 vCPUs (AMD EPYC).", "r²SCAN DFPT permittivity and Born charges with their ground state (12 atoms, 60 k-points, further k-points of its own for the field's response): 4 s on one H100 GPU.", "Together these used 56 vCPU-minutes and 4 s of an H100."]}}